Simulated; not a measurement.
{"formula": "SrRuO3", "space_group": "P2_1/m", "property": "dielectric response", "method": {"name": "r²SCAN finite displacements for the vibrations and the Born charges, by forces and Berry phases, and HSE06 perturbation theory for the electronic permittivity, at 0 K, in its magnetic order", "program": "dft", "known_error": "In our tests of this method on magnetic insulators in which HSE06 gave a value, most of them with a U, the electronic permittivity was typically 5% from the measured one (12 crystals, whose mean errors reached 10%), and the static one typically 7% (15, many measured at room temperature, whose mean errors reached 21%), but no tested crystal had a moment on a 4d or 5d metal."}, "notes": ["Perturbation theory here doesn't take r²SCAN with spin, so the electronic permittivity is HSE06's, on the same structure.", "The indices and the reflectance, at normal incidence, hold well below the gap and above the vibrations, and the polarisability is by Clausius and Mossotti's relation. A single permittivity is a mean over directions, and the single index and the reflectance follow from the mean electronic permittivity. The principal indices are listed lowest first, and the birefringence is their spread.", "Tensors have x along a and y in the plane of a and b, and a Born tensor is that of the atom at its site's listed position, with a row for each direction of the field. An element's sites are numbered in the structure's order.", "The listed frequencies are harmonic, at Γ and transverse, with each degenerate set given once. Stability away from Γ wasn't calculated.", "The remaining notes are on the crystal's structure and ground state.", "r²SCAN can choose the wrong magnetic order, or give one to a crystal that really has none."], "caution": "Some of these results are doubtful; see the notes after them.", "values": {"static_permittivity": 12.8, "electronic_permittivity": 5.01, "ionic_permittivity": 7.8, "refractive_index": 2.24, "principal_refractive_indices": [1.971, 2.313, 2.408], "birefringence": 0.437, "reflectance_below_the_gap": 0.146, "electronic_polarisability_Å3_per_formula_unit": 8.93, "static_permittivity_tensor": [[12.8, 0, 1.5], [0, 13.3, 0], [1.5, 0, 12.4]], "electronic_permittivity_tensor": [[4.09, 0, 0.5], [0, 5.8, 0], [0.5, 0, 5.15]], "born_charges_e": [{"site": "Sr", "mean": 2.88, "tensor": [[3.07, 0, -0.01], [0, 2.41, 0], [-0.09, 0, 3.17]]}, {"site": "Ru", "mean": 3.47, "tensor": [[1.58, 0, 0.91], [0, 5.01, 0], [0.67, 0, 3.81]]}, {"site": "O1", "mean": -2.08, "tensor": [[-1.98, 0, -0.07], [0, -3.09, 0], [-0.05, 0, -1.16]]}, {"site": "O2", "mean": -2.28, "tensor": [[-1.73, 0, -0.38], [0, -2.89, 0], [-0.28, 0, -2.21]]}, {"site": "O3", "mean": -1.99, "tensor": [[-0.94, 0, -0.45], [0, -1.44, 0], [-0.25, 0, -3.61]]}], "infrared_active_frequencies_cm-1": [121, 132, 175, 199, 310, 345, 430, 469, 484, 494, 550, 754], "permittivity_that_each_adds": [1.9, 0.09, 1.49, 0.47, 0.66, 0.07, 1.77, 0.59, 0.3, 0.0, 0.13, 0.34], "other_optical_frequencies_cm-1": [106, 111, 112, 158, 166, 234, 251, 314, 366, 464, 472, 484, 490, 544, 781], "highest_polar_longitudinal_frequency_cm-1": 842}, "structure": {"cell": {"a": 6.19, "b": 3.241, "c": 6.656, "beta": 101.65}, "sites": [["Sr", "2e", 0.1771, 0.25, 0.2772], ["Ru", "2e", 0.6689, 0.25, 0.1635], ["O", "2e", 0.1388, 0.25, 0.8735], ["O", "2e", 0.5487, 0.25, 0.8483], ["O", "2e", 0.7573, 0.25, 0.4417]], "relaxed_in": "r²SCAN", "starting_structure": "a calculated one from the Alexandria database"}, "ground_state": {"method": "r²SCAN", "program": "dft", "energy_above_hull_meV_per_atom": 67, "magnetic_order": "antiferromagnetic"}, "notes_on_the_results": {"notes": ["Of the 7.80 that the ions add to the mean permittivity, 1.90 comes from the vibration at 121 cm⁻¹ (kinetic energy 76% O and 23% Sr), 1.77 from that at 430 cm⁻¹ (83% O and 17% Ru) and 1.49 from that at 175 cm⁻¹ (63% Sr, 25% Ru and 13% O). The polar vibrations' mean frequency, weighted by what each adds and taken over inverse squares, is 189 cm⁻¹.", "The lowest optical vibration's kinetic energy is 42% Ru, 29% Sr and 29% O, and the highest one's 90% O.", "Where the gap without exact exchange is narrow or closed, as it is here, HSE06's electronic permittivity can be far off.", "The structure's symmetry forbids piezoelectricity.", "For comparison, the crystal was relaxed again and calculated wholly in PBEsol, with a U of 3.5 eV on Ru. Its volume there is 1.7% smaller. Its gap on the k-mesh is then 1.53 eV. That gives a mean electronic permittivity of 6.00 and a static one of 14.0, with the lowest vibration at 102 cm⁻¹. That relaxation, and any run in PBEsol with phonons or Berry phases, count in this record's times, but not in its values.", "The remaining notes are on the crystal's structure and ground state.", "The crystal lies 67 meV per atom above another structure of this formula, one from the Materials Project in space group Pnma.", "Without a U, the gap in r²SCAN of a compound with moments on an open d shell can be several times too narrow.", "The ground state leaves out spin–orbit coupling, which is strong on Ru, and can change or remove the moments, and with them the order and any gap."]}, "run_times": {"this_property": ["r²SCAN finite-difference Γ-point phonons with their ground state (20 atoms, 96 k-points, spin-polarised): 9.4 min on 16 vCPUs (AMD EPYC).", "r²SCAN single point with Berry-phase polarisation, 21 runs (20 atoms, 216 k-points, spin-polarised): 17 to 78 s each on 16 vCPUs, summing to 13 min.", "HSE06 single point (20 atoms, 40 k-points, spin-polarised): 51 s on 16 vCPUs (AMD EPYC).", "HSE06 DFPT permittivity and Born charges with their ground state (20 atoms, 40 k-points, further k-points of its own for the field's response, spin-polarised): 8.0 min on 32 vCPUs (Intel Xeon).", "PBEsol+U single point, 4 runs (20 atoms, spin-polarised): from 11 s (18 k-points, light settings) to 25 s (40 k-points) on 4 vCPUs (AMD EPYC), summing to 67 s.", "PBEsol+U single point (20 atoms, 144 k-points, spin-polarised): 14 s on 16 vCPUs (AMD EPYC).", "PBEsol+U search for the lowest filling of the orbitals, 2 runs (20 atoms, 15 k-points, spin-polarised, light settings): 8 to 15 s each on 4 vCPUs (AMD EPYC).", "PBEsol+U relaxation (20 atoms, 40 k-points, spin-polarised, 7 steps): 17 s on 16 vCPUs (AMD EPYC).", "PBEsol+U single point with band energies, 3 runs (20 atoms, 144 k-points, spin-polarised): from 11 s (bands at 24 k-points) to 23 s (bands at 84 k-points) on 16 vCPUs (AMD EPYC), summing to 52 s.", "PBEsol+U DFPT Γ-point phonons, permittivity and Born charges with their ground state (20 atoms, 60 k-points, further k-points of its own for the field's response, spin-polarised): 79 s on 16 vCPUs (AMD EPYC).", "Together these used 11 vCPU-hours."]}}